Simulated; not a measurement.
{"formula": "CdZnS2", "space_group": "Pna2_1", "property": "infrared spectrum", "method": {"name": "r²SCAN, from the harmonic vibrations at Γ and the Born charges", "program": "dft", "known_error": "In our tests of r²SCAN on 200 measured infrared and Raman lines of 41 crystals, half of the frequencies were within 1.6% and nine in ten within 7%, soft ones worst, but no intensity was compared with a measurement."}, "notes": ["By symmetry, the optical modes are 12A2, seen in Raman spectra alone; and 11A1 + 11B1 + 11B2, seen in both Raman and infrared spectra.", "Only a few kinds of bond are examined in naming a mode's motion, so it may also stretch others.", "The lines are at their harmonic, transverse frequencies. Stability away from Γ wasn't calculated. Intensities are areas, averaged over directions and for a mole of the formula as it's written. A relative one has the largest as 100, and is null where symmetry forbids the line. Brackets give the direction of the field that is absorbed. Only the main shares of the kinetic energy are given.", "The remaining notes are on the crystal's structure and ground state.", "The gap in r²SCAN is typically 20 to 30% too narrow, by our tests."], "caution": "Some of these results are doubtful; see the notes after them.", "values": {"infrared_active_lines": 33, "strongest_line_cm-1": 244, "its_intensity_km_per_mol": 338, "total_intensity_km_per_mol": 1096, "highest_polar_longitudinal_frequency_cm-1": 331, "lines": [{"frequency_cm-1": 51, "symmetry": "A1 (∥ c)", "relative_intensity": 0, "raman_active": true, "kinetic_energy": "Cd 74%, S 17%"}, {"frequency_cm-1": 52, "symmetry": "B1 (∥ a)", "relative_intensity": 0, "raman_active": true, "kinetic_energy": "Cd 63%, Zn 19%, S 19%"}, {"frequency_cm-1": 52, "symmetry": "A2", "relative_intensity": null, "raman_active": true, "kinetic_energy": "Cd 64%, S 18%, Zn 18%"}, {"frequency_cm-1": 65, "symmetry": "A1 (∥ c)", "relative_intensity": 0, "raman_active": true, "kinetic_energy": "Cd 74%"}, {"frequency_cm-1": 66, "symmetry": "A2", "relative_intensity": null, "raman_active": true, "kinetic_energy": "Cd 85%"}, {"frequency_cm-1": 72, "symmetry": "B1 (∥ a)", "relative_intensity": 0, "raman_active": true, "kinetic_energy": "Cd 63%, Zn 23%"}, {"frequency_cm-1": 74, "symmetry": "B2 (∥ b)", "relative_intensity": 0, "raman_active": true, "kinetic_energy": "Cd 69%, Zn 17%"}, {"frequency_cm-1": 80, "symmetry": "B2 (∥ b)", "relative_intensity": 0, "raman_active": true, "kinetic_energy": "Cd 83%"}, {"frequency_cm-1": 81, "symmetry": "A2", "relative_intensity": null, "raman_active": true, "kinetic_energy": "Cd 61%, Zn 26%"}, {"frequency_cm-1": 85, "symmetry": "A1 (∥ c)", "relative_intensity": 0, "raman_active": true, "kinetic_energy": "Zn 67%, S 17%, Cd 15%"}, {"frequency_cm-1": 90, "symmetry": "B1 (∥ a)", "relative_intensity": 0, "raman_active": true, "kinetic_energy": "Zn 53%, Cd 35%"}, {"frequency_cm-1": 93, "symmetry": "A2", "relative_intensity": null, "raman_active": true, "kinetic_energy": "Zn 73%, S 17%"}, {"frequency_cm-1": 98, "symmetry": "A1 (∥ c)", "relative_intensity": 0, "raman_active": true, "kinetic_energy": "Zn 61%, Cd 26%"}, {"frequency_cm-1": 102, "symmetry": "B2 (∥ b)", "relative_intensity": 0, "raman_active": true, "kinetic_energy": "Zn 66%, Cd 22%"}, {"frequency_cm-1": 140, "symmetry": "B1 (∥ a)", "relative_intensity": 0, "raman_active": true, "kinetic_energy": "Zn 51%, Cd 37%"}, {"frequency_cm-1": 141, "symmetry": "A2", "relative_intensity": null, "raman_active": true, "kinetic_energy": "Zn 51%, Cd 38%"}, {"frequency_cm-1": 162, "symmetry": "A2", "relative_intensity": null, "raman_active": true, "kinetic_energy": "Zn 77%"}, {"frequency_cm-1": 163, "symmetry": "B2 (∥ b)", "relative_intensity": 2, "raman_active": true, "kinetic_energy": "Zn 63%, Cd 32%"}, {"frequency_cm-1": 163, "symmetry": "A1 (∥ c)", "relative_intensity": 0, "raman_active": true, "kinetic_energy": "Zn 64%, Cd 33%"}, {"frequency_cm-1": 171, "symmetry": "B1 (∥ a)", "relative_intensity": 0, "raman_active": true, "kinetic_energy": "Zn 70%, Cd 24%"}, {"frequency_cm-1": 171, "symmetry": "B2 (∥ b)", "relative_intensity": 0, "raman_active": true, "kinetic_energy": "Zn 70%, Cd 27%"}, {"frequency_cm-1": 244, "symmetry": "A1 (∥ c)", "relative_intensity": 100, "raman_active": true, "kinetic_energy": "S 74%, Zn 16%"}, {"frequency_cm-1": 247, "symmetry": "B1 (∥ a)", "relative_intensity": 94, "raman_active": true, "kinetic_energy": "S 74%"}, {"frequency_cm-1": 251, "symmetry": "A2", "relative_intensity": null, "raman_active": true, "kinetic_energy": "S 85%"}, {"frequency_cm-1": 253, "symmetry": "B2 (∥ b)", "relative_intensity": 93, "raman_active": true, "kinetic_energy": "S 72%, Zn 19%"}, {"frequency_cm-1": 253, "symmetry": "A1 (∥ c)", "relative_intensity": 3, "raman_active": true, "kinetic_energy": "S 83%"}, {"frequency_cm-1": 257, "symmetry": "B1 (∥ a)", "relative_intensity": 1, "raman_active": true, "kinetic_energy": "S 86%"}, {"frequency_cm-1": 268, "symmetry": "A2", "relative_intensity": null, "raman_active": true, "kinetic_energy": "S 83%", "motion": "stretches Zn–S"}, {"frequency_cm-1": 270, "symmetry": "B2 (∥ b)", "relative_intensity": 0, "raman_active": true, "kinetic_energy": "S 97%"}, {"frequency_cm-1": 272, "symmetry": "B1 (∥ a)", "relative_intensity": 3, "raman_active": true, "kinetic_energy": "S 83%", "motion": "stretches Zn–S"}, {"frequency_cm-1": 274, "symmetry": "A1 (∥ c)", "relative_intensity": 4, "raman_active": true, "kinetic_energy": "S 84%"}, {"frequency_cm-1": 280, "symmetry": "A2", "relative_intensity": null, "raman_active": true, "kinetic_energy": "S 88%"}, {"frequency_cm-1": 282, "symmetry": "B2 (∥ b)", "relative_intensity": 8, "raman_active": true, "kinetic_energy": "S 85%", "motion": "stretches Zn–S"}, {"frequency_cm-1": 283, "symmetry": "A1 (∥ c)", "relative_intensity": 0, "raman_active": true, "kinetic_energy": "S 97%"}, {"frequency_cm-1": 288, "symmetry": "A2", "relative_intensity": null, "raman_active": true, "kinetic_energy": "S 82%, Zn 17%", "motion": "stretches Zn–S"}, {"frequency_cm-1": 298, "symmetry": "B1 (∥ a)", "relative_intensity": 0, "raman_active": true, "kinetic_energy": "S 84%", "motion": "stretches Zn–S"}, {"frequency_cm-1": 299, "symmetry": "A1 (∥ c)", "relative_intensity": 0, "raman_active": true, "kinetic_energy": "S 84%", "motion": "stretches Zn–S"}, {"frequency_cm-1": 303, "symmetry": "B2 (∥ b)", "relative_intensity": 0, "raman_active": true, "kinetic_energy": "S 90%"}, {"frequency_cm-1": 310, "symmetry": "B2 (∥ b)", "relative_intensity": 1, "raman_active": true, "kinetic_energy": "S 97%", "motion": "stretches Zn–S"}, {"frequency_cm-1": 311, "symmetry": "A2", "relative_intensity": null, "raman_active": true, "kinetic_energy": "S 91%", "motion": "stretches Zn–S"}, {"frequency_cm-1": 315, "symmetry": "B1 (∥ a)", "relative_intensity": 4, "raman_active": true, "kinetic_energy": "S 90%", "motion": "stretches Zn–S"}, {"frequency_cm-1": 316, "symmetry": "A1 (∥ c)", "relative_intensity": 5, "raman_active": true, "kinetic_energy": "S 87%", "motion": "stretches Zn–S"}, {"frequency_cm-1": 320, "symmetry": "A2", "relative_intensity": null, "raman_active": true, "kinetic_energy": "S 89%", "motion": "stretches Zn–S"}, {"frequency_cm-1": 320, "symmetry": "B2 (∥ b)", "relative_intensity": 0, "raman_active": true, "kinetic_energy": "S 92%", "motion": "stretches Zn–S"}, {"frequency_cm-1": 325, "symmetry": "B1 (∥ a)", "relative_intensity": 1, "raman_active": true, "kinetic_energy": "S 94%", "motion": "stretches Zn–S"}]}, "structure": {"cell": {"a": 6.866, "b": 7.988, "c": 6.5}, "sites": [["Cd", "4a", 0.0876, 0.1235, 0], ["Zn", "4a", 0.0781, 0.6261, -0.0003], ["S", "4a", 0.0678, 0.6115, 0.6402], ["S", "4a", 0.097, 0.1386, 0.6083]], "relaxed_in": "r²SCAN", "starting_structure": "a calculated one from the Alexandria database"}, "ground_state": {"method": "r²SCAN", "program": "dft", "energy_above_hull_meV_per_atom": 6, "magnetic_order": "none"}, "notes_on_the_results": {"notes": ["The second strongest line, at 247 cm⁻¹, is 94% as strong as the strongest, so a small error could make them change places.", "The Born charges, as means over directions and each element's atoms, are 2.16 for Cd, 2.01 for Zn and −2.08 for S."]}, "run_times": {"this_property": ["r²SCAN DFPT Γ-point phonons, permittivity and Born charges with their ground state (16 atoms, 48 k-points, 150-point k-mesh for the density and further k-points of its own for the field's response): 2.8 min on 16 vCPUs (AMD EPYC)."]}}